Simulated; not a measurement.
{"formula": "C6H9N3S3", "space_group": "P6_3/m", "property": "orbital make-up of the electronic states", "method": {"name": "r²SCAN+rVV10, with Löwdin's projections of the states", "program": "our DFT code", "known_error": "In our tests on 61 crystals, our DFT code and VASP agreed within 0.05 eV on a centre and 1 point on a share nine times in ten, but another choice of orbitals often changes a share by 10 to 60% of itself, and typically moves a centre by 0.1 eV, or by 0.3 for an early metal's d and 0.7 for a metal's p."}, "notes": ["Our DFT code projects the states on free atoms' orbitals, made orthogonal by Löwdin's method, and our own script averages over energy, so counts and shares are approximate.", "A shell's centre is the mean energy of the middle 80% of its filled states, over all its element's atoms, and its marks are the means around their 10% and 90% points. Its count includes its share of the bonds, so a formally empty shell has one too.", "What a shell has below the lowest energy that is counted, as in the 2s bands of N, O and F, is left out, so its count can be short.", "Energies are from the valence-band top, and states are counted down to −12 eV. A shell may have gaps between its marks, so its centre is a mean and needn't be a level. Weight in a distant band can pull a mark far out, and the centre too.", "The shares of the highest filled and the lowest empty state are means over any states that are degenerate with them. Those within 0.3 eV can differ, since a flatter band nearby can outweigh that state.", "The rest of the states lies in shells that aren't named, such as most elements' outer s, or in no orbital, as between the atoms.", "The remaining notes are on the crystal's structure and ground state.", "In a crystal of molecules, the gap in r²SCAN+rVV10 was typically 35 to 45% narrower than by G₀W₀ in our tests."], "values": {"filled_shells": {"C 2p": {"electrons_per_atom": 2.7, "centre_eV": -5.14, "lower_mark_eV": -8.6, "upper_mark_eV": -3.0}, "H 1s": {"electrons_per_atom": 0.7, "centre_eV": -5.24, "lower_mark_eV": -9.8, "upper_mark_eV": -2.7}, "N 2p": {"electrons_per_atom": 3.5, "centre_eV": -3.55, "lower_mark_eV": -9.1, "upper_mark_eV": -0.7}, "S 3p": {"electrons_per_atom": 3.8, "centre_eV": -2.6, "lower_mark_eV": -6.2, "upper_mark_eV": -0.2}}, "shares_within_0.3_eV_of_the_valence_band_top_percent": {"S 3p": 72, "N 2p": 18, "H 1s": 5, "C 2p": 4, "the rest": 1}, "shares_within_0.3_eV_of_the_conduction_band_bottom_percent": {"C 2p": 51, "N 2p": 25, "S 3p": 14, "H 1s": 3, "the rest": 7}, "shares_of_the_highest_filled_state_percent": {"S 3p": 70, "N 2p": 21, "H 1s": 5, "C 2p": 4, "the rest": 1}, "shares_of_the_lowest_empty_state_percent": {"C 2p": 52, "N 2p": 25, "S 3p": 13, "H 1s": 3, "the rest": 8}}, "structure": {"cell": {"a": 8.728, "c": 6.669}, "sites": [["C", "6h", 0.0462, 0.1659, 0.25], ["C", "6h", 0.4786, 0.0817, 0.25], ["H", "6h", 0.464, 0.4188, 0.25], ["H", "12i", 0.1577, 0.6682, 0.6159], ["N", "6h", 0.1767, 0.1263, 0.25], ["S", "6h", 0.1217, 0.392, 0.25]], "relaxed_in": "r²SCAN+rVV10", "starting_structure": "a measured one from the Crystallography Open Database"}, "ground_state": {"method": "r²SCAN+rVV10", "program": "our DFT code", "energy_above_hull_meV_per_atom": 180, "magnetic_order": "none"}, "notes_on_the_results": {"notes": ["The remaining notes are on the crystal's structure and ground state.", "Its volume ends 8% smaller than in the measured structure from which it began. The calculation leaves out thermal and zero-point expansion."]}, "run_times": {"this_property": ["Our DFT code, r²SCAN+rVV10 single point with density of states (42 atoms, 4×4×4 k-mesh, 576-point k-mesh for the density of states): 38 s on 16 vCPUs (AMD EPYC)."]}}